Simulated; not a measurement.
{"formula": "Mg2OSe", "space_group": "Pmmn", "property": "surface energy and band edges", "of": {"face": "(0 1 0)", "termination": "Mg2OSe, with Mg2OSe at 2.02 Å beneath it as cut"}, "method": {"name": "r²SCAN on a slab, with HSE06 for the band edges that are marked so", "program": "dft", "known_error": "In our tests on ten faces, ionisation energies were on average 0.4 eV off in HSE06 and 0.8 in r²SCAN, and up to 1.1 and 1.7 too low (MgO), and seven faces' affinities 0.3 and 0.4 eV off on average, and up to 0.9 and 1.2; the surface energy is untested."}, "notes": ["The band edges are the crystal's own, and leave out the face's states in the gap.", "The cut breaks 13.4 Mg–Se (2.74 Å) and 6.7 Mg–O (2.04 Å) bonds per nm², for the two new faces together.", "The slab is bare and stoichiometric. A learned potential (PET-OMat) chose its cut and starting positions, from which r²SCAN relaxed it, with its middle held. A reconstruction may have been missed.", "The remaining notes are on the crystal's structure and ground state.", "The gap in r²SCAN is typically 20 to 30% too narrow, by our tests."], "values": {"surface_energy_J_per_m2": 0.99, "ionisation_energy_eV": 4.77, "electron_affinity_eV": 1.42, "ionisation_energy_hse06_eV": 5.03, "electron_affinity_hse06_eV": 1.46, "gap_at_face_eV": 1.63, "filled_surface_states_above_valence_top_eV": 0.67, "empty_surface_states_below_conduction_bottom_eV": 1.05, "tensile_surface_stress_averaged_over_directions_N_per_m": 2.0, "outer_atoms_move_out_from_slab_middle_A": {"Se": 0.11, "Mg": {"least": -0.28, "greatest": 0.02}, "O": -0.03}}, "structure": {"origin_choice": 2, "cell": {"a": 3.684, "b": 4.047, "c": 8.092}, "sites": [["Mg", "2a", 0.25, 0.25, 0.1697], ["Mg", "2b", 0.25, 0.75, 0.4538], ["O", "2a", 0.25, 0.25, 0.4237], ["Se", "2a", 0.25, 0.25, 0.8339]], "relaxed_in": "r²SCAN", "starting_structure": "a calculated one from the Alexandria database", "slab": {"atoms": 40, "thickness_A": 20.2, "surface_cell": {"a": 3.68, "b": 8.09, "gamma": 90.0}}}, "ground_state": {"method": "r²SCAN", "program": "dft", "energy_above_hull_meV_per_atom": 71, "magnetic_order": "none"}, "run_times": {"this_property": ["The learned potential PET-OMat, first guess at the structure, which DFT may not use (8 atoms): 12 s on 4 vCPUs (Intel Xeon).", "The learned potential PET-OMat, screening and relaxations of candidate slabs, 3 runs (at most 128 atoms): from 24 s (1 face) to 1.9 min (13 faces) on 16 vCPUs, summing to 2.7 min.", "r²SCAN relaxation in a fixed cell (16 atoms, 20 k-points, cell with vacuum, 4 steps): 10 s on 4 vCPUs (AMD EPYC 9R45).", "r²SCAN single point, 2 runs: 4 s (8 atoms, 90 k-points) and 24 s (16 atoms, 30 k-points, cell with vacuum) on 4 vCPUs (AMD EPYC).", "r²SCAN relaxation in a fixed cell, 5 runs (cell with vacuum): from 6 s (24 atoms, 10 k-points, 6 steps) to 26 s (40 atoms, 8 k-points, 6 steps) on 16 vCPUs, summing to 85 s.", "r²SCAN single point, 8 runs: from 7 s (8 atoms, 108 k-points) to 27 s (24 atoms, 18 k-points, cell with vacuum) on 4 vCPUs (Intel Xeon), summing to 2.3 min.", "r²SCAN single point, 2 runs (40 atoms, cell with vacuum): 15 s (15 k-points) and 22 s (18 k-points) on 16 vCPUs (Intel Xeon).", "r²SCAN single point with band energies, 3 runs (cell with vacuum): from 22 s (24 atoms, 30 k-points, bands at 39 k-points) to 56 s (40 atoms, 15 k-points, bands at 26 k-points) on 16 vCPUs (Intel Xeon), summing to 2.1 min.", "r²SCAN single point with band energies, 2 runs (8 atoms, bands at 1 k-point): 8 s (75 k-points) and 8 s (64 k-points) on 4 vCPUs (Intel Xeon).", "HSE06 single point with band energies (8 atoms, 75 k-points, bands at 3 k-points): 15 s on 16 vCPUs (Intel Xeon).", "HSE06 single point, 3 runs (cell with vacuum): from 18 s (16 atoms, 12 k-points) to 31 s (24 atoms, 6 k-points) on 16 vCPUs (Intel Xeon), summing to 78 s.", "Together these used 2.5 vCPU-hours.", "These runs were for 3 cuts of its faces together."]}}